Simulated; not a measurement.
{"material": "amorphous SiO₂/largely crystalline HfO₂ with an oxide layer of 50% P and 50% Tc", "family": "dipole layers between amorphous silica and largely crystalline hafnia", "design": {"dopant": "P", "codopant": "Tc", "share": 50}, "added_cations_1e14_per_cm2": {"P": 3.63, "Tc": 3.63}, "method": "Learned potentials made this structure. NEP89 quenched the two films, and PET-MAD relaxed them, and then, with every mass set to 25 u, melted the middle of the stack at 5000 K, held it at 3200 K for 4.5 ps, cooled it to 1400 K in 9 ps and then to 100 K, and relaxed it. r²SCAN at 500 eV (PAW, Γ point, dipole correction) then relaxed it for up to 12 steps, towards 0.12 eV/Å. Atoms tagged 0 stayed where the potentials put them, and those tagged 2 moved as one body. The undoped stacks' and crystalline oxides' values were calculated beforehand in the DFT code, with the same PAW files. A threshold shift is the vacuum step of a blank, which is the same stack with a layer of HfO₂, less this stack's. In trials with P alone, no chain of bonds joined the silica to the hafnia in 3 of 16 cells. The shift of such a cell is that of two separate faces with the oxide between them, and not of a bonded gate stack. In trials with Tc alone, no chain of bonds joined the silica to the hafnia in 8 of 11 cells. The shift of such a cell is that of two separate faces with the oxide between them, and not of a bonded gate stack.", "check_against_measurements": "This method missed its check: for six elements, differences between mean shifts were 0.32 V off, where 0.25 was allowed and predicting no change gives 0.44. That supports a large change's direction, and not its size. The other quantities are unchecked. No measured shift was compared for P. No measured shift was compared for Tc.", "limits": "There is no silicon channel, gate metal or fixed charge, and the layer was put at the interface by hand. The potentials have no explicit long-range electrostatics. PET-MAD's energies favour large dipoles more than r²SCAN's do, so it probably exaggerates differences between layers. The slab's free faces can set its gap. The melt's height is fixed by an assumed volume for each oxide, which the added thickness mostly repeats.", "note": "This is one small glass. Its step scatters from glass to glass by 0.6 to 1.2 V, depending on the layer, so only the mean of many is a prediction. A state's shares are as the DFT code divides it among the atoms, and another division would give other shares.", "zero_of_the_shifts": "The blank only adds HfO₂ to HfO₂, which should shift nothing, yet its vacuum step lies 0.26 ± 0.05 V from that of the stack with no layer, for an unknown cause. So the zero of these shifts is unsure by about that much, and those from the blank were mostly more negative than the measured ones.", "r2SCAN": {"vacuum_step_hafnia_less_silica_eV": -1.321, "slab_gap_eV": 0.678, "highest_filled_state_shares": {"O": 0.94, "Si": 0.01, "Hf": 0.0, "Tc": 0.0, "P": 0.05}, "lowest_empty_state_shares": {"O": 0.48, "Si": 0.0, "Hf": 0.03, "Tc": 0.49, "P": 0.0}, "threshold_shift_V": -0.584, "largest_force_left_eV_per_angstrom": 0.118, "dopants": {"P": {"effective_coordination_number": 3.9, "oxygen_bond_angstrom": 1.54, "share_of_its_oxygens_on_Si": 0.19, "share_of_its_oxygens_on_Hf": 0.75}, "Tc": {"effective_coordination_number": 4.02, "oxygen_bond_angstrom": 1.725, "share_of_its_oxygens_on_Si": 0.0, "share_of_its_oxygens_on_Hf": 0.59}}, "Si_O_Si_bridges": 46, "oxygens_on_one_Si": 4, "O_O_bonds": 0}, "structure_from_the_learned_potentials": {"cell_angstrom": [10.5, 10.5, 32.0], "elements": "O O O O O Si O Si O O O O Si O Si O Si O Si O O O O Si O Si Si Si O Si O O O Si O Si Si O Si Si O O Si O O Si O Si O O O O O O O Si Si O O O O Si O O O O O O Si O O Si O Hf O O O O Hf Hf O O Hf O O Hf O O Hf O Hf O O O O O Hf O Hf O O O O O O O Hf O O O Hf Hf Hf O O Hf O Hf Hf O O O Hf Hf Hf O O O O O O Hf Hf Hf O O Hf O O O O O O Hf Tc Tc O O O O P O O O O O O Tc O O O O P O O O O O O P Tc O O O P O", "tags": "00010111010101100110000000010110111000000010110111001100010111111011110112222121121122112121222212112222122121122112121222111122211211121111121211111111111111111111111111111111", "positions_angstrom": [[1.98, 3.914, 8.212], [7.871, 2.614, 8.33], [5.545, 5.747, 6.834], [4.228, 7.382, 9.881], [4.013, 0.08, 6.254], [2.314, 2.192, 11.559], [3.009, 3.407, 10.693], [0.337, 6.46, 11.378], [9.98, 6.447, 5.452], [2.66, 4.026, 14.15], [4.756, 4.007, 8.601], [5.934, 0.376, 12.521], [0.583, 4.335, 8.941], [6.113, 8.939, 10.758], [4.92, 7.338, 13.653], [0.914, 9.46, 9.191], [7.845, 2.907, 6.715], [0.891, 2.522, 12.273], [2.134, 10.356, 9.739], [8.814, 4.104, 6.193], [8.344, 1.584, 5.879], [6.611, 7.559, 8.511], [1.002, 4.284, 5.798], [5.262, 9.753, 6.87], [1.362, 9.98, 6.677], [8.335, 0.04, 6.402], [10.143, 5.045, 6.292], [9.979, 1.649, 12.082], [5.351, 8.254, 6.246], [5.867, 4.588, 12.625], [10.278, 0.048, 12.464], [2.798, 0.661, 8.505], [9.94, 5.485, 12.359], [6.563, 9.398, 12.233], [3.515, 1.539, 12.446], [9.176, 7.733, 6.09], [5.084, 4.227, 7.032], [10.095, 8.07, 7.387], [2.203, 3.553, 6.624], [0.196, 9.522, 7.742], [6.27, 3.27, 6.464], [4.989, 9.603, 8.457], [5.119, 1.732, 12.179], [9.394, 0.018, 7.657], [9.075, 1.471, 10.695], [4.569, 3.603, 10.164], [2.123, 1.965, 6.319], [3.206, 7.835, 11.099], [8.173, 9.458, 12.13], [5.288, 4.733, 11.097], [6.756, 10.362, 6.741], [8.835, 9.25, 5.473], [3.91, 7.842, 12.523], [6.223, 8.301, 13.378], [10.26, 2.956, 9.114], [2.582, 0.539, 6.906], [6.294, 7.138, 6.963], [2.97, 9.39, 10.7], [7.734, 7.048, 6.282], [5.183, 5.741, 13.527], [8.42, 4.001, 10.607], [8.799, 4.3, 12.192], [7.441, 4.906, 12.801], [1.884, 6.966, 11.391], [1.646, 1.074, 10.614], [10.331, 5.324, 7.895], [5.282, 2.173, 10.592], [0.562, 5.347, 10.192], [8.786, 2.714, 9.678], [5.61, 3.024, 13.048], [3.7, 4.014, 6.215], [5.477, 8.356, 9.413], [3.027, 1.208, 20.187], [1.77, 7.244, 25.02], [5.268, 0.56, 26.548], [0.02, 0.874, 24.722], [5.267, 3.368, 26.486], [5.726, 4.836, 22.662], [8.771, 1.993, 25.015], [3.724, 4.596, 22.544], [1.679, 1.595, 14.986], [1.768, 0.561, 26.543], [2.818, 2.906, 18.908], [8.053, 0.262, 15.111], [5.272, 8.621, 26.494], [5.271, 7.245, 25.025], [8.391, 4.907, 22.707], [1.667, 4.603, 22.42], [3.521, 9.909, 26.12], [1.739, 7.288, 22.828], [0.022, 9.911, 26.118], [1.434, 1.96, 22.757], [3.52, 0.875, 24.728], [8.771, 5.808, 26.545], [5.266, 5.807, 26.548], [7.024, 8.653, 24.543], [1.469, 5.926, 20.763], [0.02, 6.127, 24.726], [1.401, 0.499, 21.337], [5.283, 7.443, 22.978], [1.769, 5.807, 26.541], [3.52, 6.128, 24.725], [1.766, 3.368, 26.481], [7.02, 6.128, 24.733], [5.109, 8.459, 20.586], [3.514, 3.397, 24.531], [0.018, 4.657, 26.11], [1.77, 9.714, 22.736], [0.02, 8.648, 24.54], [3.473, 6.236, 21.455], [10.479, 3.411, 22.33], [3.516, 4.658, 26.112], [5.269, 1.993, 25.019], [10.167, 4.786, 20.779], [4.168, 10.432, 22.114], [7.021, 9.911, 26.124], [5.46, 2.082, 22.785], [1.769, 1.992, 25.012], [7.2, 3.36, 22.332], [1.773, 8.619, 26.489], [8.769, 3.369, 26.484], [0.015, 3.399, 24.527], [9.507, 8.676, 19.312], [7.081, 6.44, 22.518], [0.072, 8.461, 22.45], [8.818, 2.246, 22.858], [7.018, 3.402, 24.533], [7.02, 0.878, 24.734], [8.772, 8.62, 26.497], [10.2, 9.9, 21.089], [0.87, 9.032, 18.479], [7.018, 4.658, 26.117], [8.699, 4.888, 19.395], [3.573, 8.316, 22.209], [8.754, 7.547, 22.907], [8.775, 0.562, 26.545], [4.706, 7.916, 16.993], [9.533, 3.226, 18.552], [0.114, 7.456, 20.703], [3.966, 3.21, 21.091], [9.485, 0.662, 18.839], [3.529, 8.651, 24.538], [9.068, 6.773, 18.824], [8.771, 7.247, 25.026], [1.914, 3.202, 15.428], [5.583, 4.277, 17.293], [3.291, 8.927, 17.926], [6.084, 7.666, 18.423], [0.102, 2.119, 20.584], [4.947, 3.265, 18.559], [9.614, 9.076, 12.608], [7.422, 3.774, 20.436], [9.792, 8.532, 13.948], [10.093, 8.005, 11.482], [7.177, 4.72, 17.748], [2.496, 9.092, 20.38], [0.42, 3.908, 15.749], [4.63, 1.398, 21.272], [9.079, 2.816, 12.856], [2.996, 3.29, 16.902], [5.855, 1.093, 20.213], [4.316, 7.603, 15.108], [2.209, 8.495, 18.966], [7.111, 1.117, 17.504], [1.998, 4.459, 19.511], [1.142, 1.881, 18.378], [7.554, 8.924, 20.034], [5.899, 9.402, 16.335], [8.572, 9.188, 17.376], [6.364, 7.963, 19.907], [7.454, 10.256, 16.589], [2.269, 6.982, 19.068], [4.681, 5.764, 17.121], [6.851, 6.596, 20.521], [10.229, 1.939, 19.029], [5.691, 3.471, 15.839]]}, "structure_after_r2SCAN": {"cell_angstrom": [10.5, 10.5, 32.0], "elements": "O O O O O Si O Si O O O O Si O Si O Si O Si O O O O Si O Si Si Si O Si O O O Si O Si Si O Si Si O O Si O O Si O Si O O O O O O O Si Si O O O O Si O O O O O O Si O O Si O Hf O O O O Hf Hf O O Hf O O Hf O O Hf O Hf O O O O O Hf O Hf O O O O O O O Hf O O O Hf Hf Hf O O Hf O Hf Hf O O O Hf Hf Hf O O O O O O Hf Hf Hf O O Hf O O O O O O Hf Tc Tc O O O O P O O O O O O Tc O O O O P O O O O O O P Tc O O O P O", "tags": "00010111010101100110000000010110111000000010110111001100010111111011110112222121121122112121222212112222122121122112121222111122211211121111121211111111111111111111111111111111", "positions_angstrom": [[1.98, 3.914, 8.212], [7.871, 2.614, 8.33], [5.545, 5.747, 6.834], [4.276, 7.398, 9.949], [4.013, 0.08, 6.254], [2.362, 2.184, 11.56], [3.048, 3.405, 10.701], [0.395, 6.455, 11.386], [9.98, 6.447, 5.452], [2.865, 4.056, 14.179], [4.756, 4.007, 8.601], [6.03, 0.429, 12.515], [0.583, 4.335, 8.941], [6.157, 9.013, 10.723], [5.018, 7.416, 13.666], [0.914, 9.46, 9.191], [7.845, 2.907, 6.715], [0.953, 2.512, 12.307], [2.136, 10.353, 9.741], [8.814, 4.104, 6.193], [8.344, 1.584, 5.879], [6.611, 7.559, 8.511], [1.002, 4.284, 5.798], [5.262, 9.753, 6.87], [1.362, 9.98, 6.677], [8.335, 0.04, 6.402], [10.143, 5.045, 6.292], [10.031, 1.66, 12.08], [5.351, 8.254, 6.246], [5.892, 4.631, 12.634], [10.338, 0.06, 12.467], [2.798, 0.661, 8.505], [9.976, 5.482, 12.348], [6.641, 9.451, 12.186], [3.575, 1.525, 12.429], [9.176, 7.733, 6.09], [5.084, 4.227, 7.032], [10.095, 8.07, 7.387], [2.203, 3.553, 6.624], [0.196, 9.522, 7.742], [6.27, 3.27, 6.464], [4.989, 9.603, 8.457], [5.175, 1.766, 12.18], [9.394, 0.018, 7.657], [9.112, 1.476, 10.703], [4.602, 3.628, 10.17], [2.123, 1.965, 6.319], [3.244, 7.85, 11.157], [8.251, 9.481, 12.048], [5.309, 4.769, 11.105], [6.756, 10.362, 6.741], [8.835, 9.25, 5.473], [3.943, 7.918, 12.59], [6.324, 8.341, 13.318], [10.26, 2.956, 9.114], [2.582, 0.539, 6.906], [6.294, 7.138, 6.963], [2.955, 9.383, 10.715], [7.734, 7.048, 6.282], [5.242, 5.814, 13.532], [8.429, 3.998, 10.61], [8.826, 4.304, 12.187], [7.474, 4.916, 12.804], [1.949, 6.934, 11.457], [1.668, 1.083, 10.614], [10.331, 5.324, 7.895], [5.346, 2.215, 10.599], [0.608, 5.363, 10.182], [8.788, 2.71, 9.678], [5.622, 3.069, 13.062], [3.7, 4.014, 6.215], [5.497, 8.372, 9.419], [3.376, 1.468, 20.283], [2.074, 7.501, 25.111], [5.572, 0.818, 26.639], [0.324, 1.131, 24.812], [5.57, 3.625, 26.577], [6.024, 5.076, 22.755], [9.075, 2.251, 25.106], [4.016, 4.875, 22.668], [1.841, 1.746, 15.265], [2.072, 0.818, 26.634], [3.134, 3.186, 18.984], [8.381, 0.389, 15.041], [5.575, 8.878, 26.585], [5.575, 7.502, 25.116], [8.697, 5.158, 22.795], [1.972, 4.86, 22.513], [3.825, 10.166, 26.21], [2.027, 7.541, 22.912], [0.325, 10.168, 26.208], [1.742, 2.209, 22.827], [3.823, 1.132, 24.819], [9.074, 6.065, 26.636], [5.569, 6.064, 26.639], [7.328, 8.91, 24.634], [1.751, 6.198, 20.864], [0.323, 6.384, 24.817], [1.681, 0.749, 21.404], [5.582, 7.687, 23.06], [2.072, 6.064, 26.632], [3.823, 6.385, 24.816], [2.07, 3.625, 26.572], [7.323, 6.386, 24.824], [5.419, 8.718, 20.672], [3.817, 3.654, 24.622], [0.321, 4.914, 26.201], [2.071, 9.98, 22.794], [0.323, 8.905, 24.631], [3.777, 6.5, 21.55], [10.787, 3.667, 22.417], [3.82, 4.915, 26.203], [5.572, 2.25, 25.11], [10.477, 5.058, 20.864], [4.525, 10.661, 22.181], [7.325, 10.168, 26.215], [5.776, 2.325, 22.87], [2.072, 2.25, 25.103], [7.519, 3.623, 22.414], [2.077, 8.876, 26.58], [9.072, 3.626, 26.575], [0.318, 3.656, 24.618], [9.81, 8.946, 19.377], [7.39, 6.7, 22.606], [0.36, 8.728, 22.544], [9.122, 2.509, 22.946], [7.322, 3.659, 24.624], [7.324, 1.136, 24.825], [9.075, 8.877, 26.588], [10.475, 10.169, 21.194], [1.191, 9.298, 18.572], [7.322, 4.915, 26.208], [9.024, 5.152, 19.464], [3.88, 8.525, 22.283], [9.054, 7.797, 22.992], [9.078, 0.819, 26.636], [5.004, 8.15, 17.019], [9.839, 3.473, 18.632], [0.418, 7.74, 20.79], [4.274, 3.459, 21.225], [9.808, 0.91, 18.922], [3.832, 8.908, 24.629], [9.38, 7.05, 18.908], [9.075, 7.504, 25.116], [2.141, 3.377, 15.546], [5.923, 4.528, 17.362], [3.61, 9.149, 17.998], [6.343, 7.891, 18.498], [0.383, 2.383, 20.676], [5.262, 3.533, 18.632], [9.665, 9.091, 12.581], [7.741, 4.08, 20.524], [9.785, 8.549, 13.926], [10.174, 8.011, 11.481], [7.512, 4.984, 17.811], [2.828, 9.364, 20.451], [0.69, 4.168, 15.859], [4.918, 1.648, 21.398], [9.13, 2.828, 12.852], [3.274, 3.566, 16.977], [6.172, 1.412, 20.34], [4.549, 7.746, 15.167], [2.526, 8.749, 19.046], [7.496, 1.361, 17.409], [2.336, 4.715, 19.63], [1.462, 2.142, 18.497], [7.838, 9.205, 20.042], [6.235, 9.605, 16.363], [8.93, 9.435, 17.379], [6.661, 8.224, 19.966], [7.804, 10.459, 16.549], [2.566, 7.238, 19.173], [5.012, 6.003, 17.171], [7.169, 6.882, 20.612], [10.533, 2.195, 19.121], [6.03, 3.712, 15.916]]}, "run_times": ["melt and quench of 2 cells with the learned potential PET-MAD, 64 runs (176 atoms): 3,109 to 8,227 s each on 4 vCPUs (AMD EPYC, Intel Xeon).", "r²SCAN relaxation, 126 runs (176 atoms): 161 to 2,006 s each on 16 vCPUs (AMD EPYC, Intel Xeon).", "HSE06 single point, 3 runs (176 atoms): 823 to 1,023 s each on 16 vCPUs (AMD EPYC)."]}